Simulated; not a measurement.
{"formula": "Y4IrGe8", "space_group": "Pmm2", "property": "relaxed structure and formation energy", "method": {"name": "r²SCAN", "program": "dft", "known_error": "On alloys and other crystals with few anions or none in our tests, it missed measured formation enthalpies by 0.05 eV per atom and volumes by 1.5% on average. Its competing phases and elements may have used any of our builds. Put on one zero, their energies agreed within 0.13 meV per atom in nine of ten, but about one magnetic run in fifty ended in another state."}, "notes": ["A learned potential took the relaxation's first steps, and DFT finished it. No distortion of lower symmetry was looked for, except any that an order of spins or orbitals brings, so the crystal may be unstable against one.", "The values with spin–orbit coupling rest on a further run, with no atom moved. All the others leave it out.", "The hull is built from a list of measured and predicted phases of these elements, in the same method. Most of those were relaxed by a learned potential and then loosely by DFT, which in a few left the potential's cell as it was.", "In our tests the cohesive energies of 22 transition metals missed by 0.4 eV per atom on average, and a compound carries its elements' errors in proportion.", "The states at the Fermi level are averaged over about 0.1 eV.", "A label such as Y1 counts that element's sites, in the structure's order.", "The formation energy is relative to hcp Y (ferromagnetic in r²SCAN, unlike the real metal; the moments lower that metal by about 40 meV per Y atom), fcc Ir and diamond Ge.", "Our list of phases has no other structure of this formula, so none was compared."], "values": {"formation_energy_eV_per_atom": -0.676, "energy_above_hull_meV_per_atom": 76, "cohesive_energy_eV_per_atom": 4.88, "band_gap_eV": 0.0, "states_at_fermi_level_per_eV_per_atom": 0.35, "unenhanced_sommerfeld_coefficient_mJ_per_K2_per_mol_of_atoms": 0.83, "density_g_per_cm3": 6.92, "volume_Å3_per_atom": 20.85, "magnetic_order": "none", "formation_energy_with_spin_orbit_eV_per_atom": -0.675, "band_gap_with_spin_orbit_eV": 0.0, "states_at_fermi_level_with_spin_orbit_per_eV_per_atom": 0.35, "dimensions_of_bonding": 3, "is_polar": true, "nearest_neighbours_Å": {"Ir–Ge": 2.41, "Ge–Ge": 2.54, "Y–Ge": 2.94}, "neighbours": {"Y1 and Y2": "10 Ge at 2.94 to 3.28 Å", "Y3": "10 Ge at 3.00 to 3.23 Å", "Y4": "10 Ge (4 at 3.06, 4 at 3.35 and 2 at 3.40 Å) and 4 Ir at 3.16 Å", "Ir": "5 Ge (1 at 2.41, 2 at 2.43 and 2 at 2.47 Å) and 4 Y at 3.16 Å", "Ge1 and Ge8": "4 Ge at 2.87 Å and 4 Y at 3.07 to 3.09 Å", "Ge2": "1 Ir at 2.41 Å, 2 Ge at 2.54 Å and 6 Y (4 at 3.06 and 2 at 3.18 Å)", "Ge3, Ge5 and Ge7": "2 Ge at 2.54 to 2.56 Å (103 to 104° apart) and 6 Y at 3.00 to 3.35 Å", "Ge4": "2 Ir at 2.47 Å (113° apart), 4 Ge at 2.87 Å and 4 Y (2 at 3.00 and 2 at 3.35 Å)", "Ge6": "2 Ir at 2.43 Å (111° apart), 4 Ge at 2.87 Å and 4 Y (2 at 2.94 and 2 at 3.40 Å)"}, "shortest_distances_of_other_pairs_Å": {"Y–Y": 3.99, "Ir–Ir": 4.0}, "lowest_mixture_of_other_formulas": [{"formula": "Y2Ge3", "space_group": "Fmmm", "share_of_atoms": 0.462, "formation_energy_eV_per_atom": -0.826, "structure_is_from": "our own calculations"}, {"formula": "Y2IrGe6", "space_group": "Cmce", "share_of_atoms": 0.415, "formation_energy_eV_per_atom": -0.633, "structure_is_by_analogy": true}, {"formula": "YIrGe2", "space_group": "Immm", "share_of_atoms": 0.123, "formation_energy_eV_per_atom": -0.875, "structure_is_from": "the Materials Project"}], "energy_above_that_mixture_meV_per_atom": 76}, "structure": {"cell": {"a": 3.997, "b": 4.118, "c": 16.462}, "sites": [["Y", "1a", 0, 0, 0], ["Y", "1b", 0, 0.5, 0.4916], ["Y", "1c", 0.5, 0, 0.2094], ["Y", "1d", 0.5, 0.5, 0.7045], ["Ir", "1a", 0, 0, 0.7854], ["Ge", "1a", 0, 0, 0.3528], ["Ge", "1a", 0, 0, 0.6391], ["Ge", "1b", 0, 0.5, 0.1554], ["Ge", "1b", 0, 0.5, 0.8678], ["Ge", "1c", 0.5, 0, 0.5441], ["Ge", "1c", 0.5, 0, 0.869], ["Ge", "1d", 0.5, 0.5, 0.058], ["Ge", "1d", 0.5, 0.5, 0.3481]], "relaxed_in": "r²SCAN", "before_relaxation": {"source": "a calculated one from the Alexandria database", "space_group": "Pmm2", "cell": {"a": 4.045, "b": 4.157, "c": 16.262}, "sites": [["Y", "1a", 0, 0, 0], ["Y", "1b", 0, 0.5, 0.4894], ["Y", "1c", 0.5, 0, 0.2042], ["Y", "1d", 0.5, 0.5, 0.6995], ["Ir", "1a", 0, 0, 0.7828], ["Ge", "1a", 0, 0, 0.3488], ["Ge", "1a", 0, 0, 0.6336], ["Ge", "1b", 0, 0.5, 0.157], ["Ge", "1b", 0, 0.5, 0.8661], ["Ge", "1c", 0.5, 0, 0.5332], ["Ge", "1c", 0.5, 0, 0.8676], ["Ge", "1d", 0.5, 0.5, 0.0528], ["Ge", "1d", 0.5, 0.5, 0.3444]]}}, "notes_on_the_results": {"notes": ["No lower state came from starting with parallel spins."]}, "run_times": {"relaxation_and_ground_state": ["The learned potential PET-MAD, first guess at the structure, which DFT may not use (13 atoms): 12 s on 4 vCPUs (AMD EPYC).", "r²SCAN single point, 2 runs (13 atoms): 33 s (32 k-points, spin-polarised) and 35 s (140 k-points, light settings) on 4 vCPUs (Intel Xeon).", "r²SCAN single point, 3 runs (13 atoms): from 16 s to 27 s (both of those: 140 k-points, spin-polarised, light settings) on 16 vCPUs (Intel Xeon), summing to 63 s.", "r²SCAN relaxation, 2 runs (13 atoms): 28 s (324 k-points, 4 steps) and 29 s (160 k-points, 6 steps) on 16 vCPUs (Intel Xeon).", "r²SCAN single point with band energies (13 atoms, 160 k-points, bands at 184 k-points): 36 s on 16 vCPUs (Intel Xeon).", "r²SCAN single point with density of states (13 atoms, 96 k-points, 768-point k-mesh for the density of states): 27 s on 16 vCPUs (Intel Xeon).", "r²SCAN+SOC single point with density of states (13 atoms, 96 k-points, 768-point k-mesh for the density of states): 43 s on 16 vCPUs (AMD EPYC).", "Together these used 66 vCPU-minutes."]}}